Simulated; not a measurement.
{"formula": "Zn4TeSe3", "space_group": "P-43m", "property": "surface energy and band edges", "of": {"face": "(3 3 1)", "terminations": ["Zn (out of 3 Zn), with Zn at 0.14 Å, 2 Se (out of TeSe3) at 0.39 Å and 3 Zn at 1.35 Å beneath it as cut", "TeSe (out of TeSe3), with 2 Zn (out of 3 Zn) at 0.34 Å and TeSe3 at 1.32 Å beneath it as cut"]}, "method": {"name": "r²SCAN+rVV10 on a slab", "program": "dft"}, "notes": ["The cut isn't flat, but goes round some atoms.", "The cut breaks 6.2 Zn–Se (2.46 Å) and 2.1 Zn–Te (2.58 Å) bonds per nm², for the two new faces together.", "The slab's two sides differ, so its energy and stress are their means, and any pair of numbers is in the order of the terminations.", "The slab is bare and stoichiometric. A learned potential (PET-OMat) chose its cut.", "The values leave out spin–orbit coupling.", "The remaining notes are on the crystal's structure and ground state.", "The gap in r²SCAN+rVV10 is typically 20 to 30% too narrow, by our tests.", "With spin–orbit coupling a gap in r²SCAN+rVV10 is usually too narrow, so it needn't be nearer the real one than the gap without."], "caution": "Some of these results are doubtful; see the notes after them.", "structure": {"cell": {"a": 5.754}, "sites": [["Zn", "4e", 0.2591, 0.2591, 0.2591], ["Te", "1a", 0, 0, 0], ["Se", "3c", 0, 0.5, 0.5]], "relaxed_in": "r²SCAN+rVV10", "starting_structure": "an ordered model of a disordered alloy, made by putting other elements into a structure from the Materials Project or the Crystallography Open Database and relaxing it with the learned potential PET-OMat", "slab": {"atoms": 96, "thickness_A": 15.8, "surface_cell": {"a": 8.14, "b": 18.2, "gamma": 77.1}}}, "values": {"mean_surface_energy_J_per_m2": null, "ionisation_energy_eV": null, "electron_affinity_eV": null}, "ground_state": {"method": "r²SCAN+rVV10", "program": "dft", "energy_above_hull_meV_per_atom": 20, "magnetic_order": "none"}, "notes_on_the_results": {"notes": ["As cut, the slab seems to have an electric field inside, from a polar cut or from charge that passes between its sides, and it wasn't relaxed. Another termination of this face needn't have one. Such a field tilts a slab's levels, and makes its energy depend on its thickness. So its figures are unreliable, and none is given as a value."], "on_the_method": {"known_error": "None applies, since it gives no value."}}, "run_times": {"this_property": ["The learned potential PET-OMat, first guess at the structure, which DFT may not use (8 atoms): 8 s on 4 vCPUs (Intel Xeon).", "The learned potential PET-OMat, screening and relaxations of candidate slabs, 4 runs (at most 128 atoms): from 70 s (1 face) to 2.9 min (9 faces) on 16 vCPUs, summing to 7.7 min.", "r²SCAN+rVV10 single point, 20 runs: from 10 s (8 atoms, 171 k-points) to 8.4 min (128 atoms, 21 k-points, cell with vacuum) on 16 vCPUs (AMD EPYC), summing to 49 min.", "r²SCAN+rVV10 single point, 6 runs: from 9 s (8 atoms, 72 k-points) to 1.7 min (8 atoms, 1,176 k-points) on 4 vCPUs (AMD EPYC), summing to 3.4 min.", "r²SCAN+rVV10 relaxation in a fixed cell, 4 runs (cell with vacuum, 4 steps): from 19 s (24 atoms, 9 k-points) to 29 s (24 atoms, 6 k-points) on 16 vCPUs, summing to 92 s.", "r²SCAN+rVV10 single point with band energies, 2 runs (cell with vacuum): 45 s (32 atoms, 16 k-points, bands at 24 k-points) and 61 s (40 atoms, 12 k-points, bands at 22 k-points) on 16 vCPUs (AMD EPYC).", "r²SCAN+rVV10 single point with band energies (8 atoms, 54 k-points, bands at 1 k-point): 8 s on 4 vCPUs (AMD EPYC).", "HSE06 single point (8 atoms, 54 k-points): 13 s on 16 vCPUs (AMD EPYC).", "HSE06 single point, 2 runs (24 atoms, cell with vacuum): 5.7 min (6 k-points) and 7.1 min (9 k-points) on 16 vCPUs (AMD EPYC).", "Together these used 20 vCPU-hours.", "These runs were for 7 cuts of its faces together."]}}